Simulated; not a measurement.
{"formula": "ScZr4Zn5", "space_group": "P4/mmm", "property": "Bader charges", "method": {"name": "r²SCAN, with Bader's analysis of the density", "program": "our DFT code", "known_error": "In our tests on over 100 crystals, our DFT code's and VASP's mean charges of an element differed by 0.01 e in the median, and by about 0.3 e at most, in perchlorates, where our DFT code's match a calculation with all the electrons."}, "notes": ["Sites are numbered by element in the order of the structure's list, and are given only where an element's atoms differ by 0.05 e or more.", "A Bader charge is not an oxidation state: in a salt it's usually smaller, and in an alloy it also counts how the atoms share the space.", "Our own script averages the atoms' charges, and gives any maximum of the density on a bond between two like atoms of a non-metal or metalloid to those atoms.", "Electrons between the atoms, as in an electride, count as an atom's unless the density has a maximum there."], "structure": {"cell": {"a": 3.315, "c": 16.698}, "sites": [["Sc", "1a", 0, 0, 0], ["Zr", "2g", 0, 0, 0.2], ["Zr", "2g", 0, 0, 0.4001], ["Zn", "1d", 0.5, 0.5, 0.5], ["Zn", "2h", 0.5, 0.5, 0.0979], ["Zn", "2h", 0.5, 0.5, 0.3003]], "relaxed_in": "r²SCAN", "starting_structure": "a calculated one from the Alexandria database"}, "values": {"mean_charges_e": {"Sc": 1.43, "Zr": 1.09, "Zn": -1.16}, "charges_of_unlike_sites_e": {"Zn1": -1.1, "Zn2": -1.25, "Zn3": -1.1}, "mean_basin_volumes_Å3": {"Sc": 12.1, "Zr": 17.0, "Zn": 20.7}}, "ground_state": {"method": "r²SCAN", "program": "our DFT code", "energy_above_hull_meV_per_atom": 5, "magnetic_order": "none"}, "run_times": {"this_property": ["Our DFT code, r²SCAN single point with Bader charges (10 atoms, 484 k-points): 22 s on 4 vCPUs (AMD EPYC)."]}}